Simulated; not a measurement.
{"material": "amorphous Ge₂₁S₇₉", "family": "infrared chalcogenide glasses", "design": {"base": "S", "second": "Ge", "second_percent": 21, "third": null, "third_percent": 0, "fourth": null, "fourth_percent": 0}, "nominal_atomic_percent": {"Ge": 21.0, "S": 79.0}, "method": "One cell of this glass, which learned potentials quenched from the melt and DFT then relaxed. One cell's values scatter about the glass's. The melts were cooled under a load, which was chosen to bring six trial glasses near their measured densities. So fast a quench leaves more disorder than a real glass has, and the composition may really crystallise or unmix. VASP then calculated the cells in r²SCAN+rVV10 at one k-point, without spin. A learned potential proposes how the ions follow a strain or a field, and directions in which it slides are pinned. That can leave one cell's modulus a fifth too high. The moduli are Voigt's averages, an upper bound. Neighbours are counted within 0.4 Å of the sum of their covalent radii but not across four-membered rings, and their means are over the atoms. The mean bond length averages each kind of bond's median. The formation energy is from the elements' crystals and molecules, with no correction. The electrons' responses are plain r²SCAN's. The spectrum is of independent electrons on a finer mesh, with the empty bands raised by HSE06's shift. Tauc's line is fitted where α is 100,000 to 400,000 per cm. The index is at 1550 nm, from that spectrum alone. The index leaves out the defects' absorption, below the Tauc gap or under 0.25 eV in r²SCAN. A nearly gapless cell's index can be a fifth from the others'.", "check_against_measurements": {"summary": "Against measurements on chalcogenide films and glasses, this method's mean error, and its root-mean-square error in a change, were: density 3% low and 4% (32 cases, and 1 with no value); Young's modulus 14% low and 20% (32 cases); index 7% high and 11% (18 cases); dielectric constant κ 4% high and 24% (8 cases, and 2 with no value); Tauc gap 22% low and 29% (27 cases). Over amorphous materials of all sorts, they were 1% high and 2% for 50 bond lengths, and 1% high and 13% for 53 coordination numbers. Between like materials the Tauc gap did no better than predicting no change. There were too few cases to judge dielectric constant κ. No formation energy or thermal conductivity was compared.", "properties": {"density": {"bar": "met", "least_change_taken_as_resolved": "10%"}, "Young's modulus": {"bar": "missed, with an error in a change of 20%, against a bar of 13% and 44% for predicting no change", "least_change_taken_as_resolved": "22%"}, "refractive index": {"bar": "missed, with an error in a change of 11%, against a bar of 3.5% and 22% for predicting no change", "least_change_taken_as_resolved": "13%"}, "mean bond length": {"bar": "missed, with an error in a change of 2.7% among films, against a bar of 2% and 22% for predicting no change", "least_change_taken_as_resolved": "4%"}, "mean coordination number": {"bar": "missed, with an error in a change of 13% (15% among films), against a bar of 10% and 69% for predicting no change", "least_change_taken_as_resolved": "17%"}}, "failed": {"Tauc gap, between like materials": "an error in a change of 29%, against a bar of 9% and 24% for predicting no change"}}, "atoms_in_the_cell": {"Ge": 21, "S": 79}, "density_g_per_cm3": 2.391, "mean_coordination": 2.42, "mean_bond_length_angstrom": 2.182, "formation_energy_ev_per_atom": -0.158, "static_dielectric_constant": 5.107, "refractive_index": 2.025, "electronic_dielectric_constant": 4.155, "hse06_gap_between_levels_at_gamma_ev": 2.712, "failures": ["It gave no elastic constants. They came out unstable, which this method's noise can cause."], "structure_from_the_learned_potential": {"cubic_cell_side_angstrom": 14.103, "positions_angstrom": {"Ge": [[0.47, 7.969, 5.262], [0.981, 0.382, 2.143], [1.811, 11.018, 9.698], [11.538, 6.118, 12.807], [12.526, 2.383, 8.416], [6.99, 3.052, 4.315], [0.586, 7.167, 13.951], [3.818, 11.443, 12.607], [11.567, 13.558, 6.785], [11.68, 4.84, 9.59], [9.041, 0.0, 4.49], [9.861, 0.539, 12.811], [4.903, 13.044, 1.598], [4.119, 5.163, 9.025], [11.569, 7.144, 6.873], [12.432, 13.379, 3.546], [3.25, 8.229, 7.638], [8.868, 5.687, 5.503], [4.793, 12.621, 9.513], [10.043, 3.294, 13.683], [2.946, 5.942, 12.071]], "S": [[4.142, 4.987, 4.449], [13.212, 3.372, 10.304], [3.958, 3.48, 7.572], [2.8, 12.615, 8.526], [2.183, 5.572, 10.01], [10.252, 5.753, 11.017], [3.233, 1.214, 13.931], [10.02, 10.633, 10.38], [12.294, 0.205, 8.751], [8.391, 4.757, 0.133], [1.497, 9.671, 4.222], [4.978, 3.435, 3.378], [0.071, 6.351, 3.752], [9.48, 6.106, 1.217], [10.407, 1.126, 5.832], [13.229, 12.78, 5.545], [10.225, 7.493, 14.015], [7.953, 13.516, 12.55], [2.556, 2.231, 8.488], [6.986, 1.064, 9.88], [13.273, 1.29, 3.104], [10.3, 12.886, 3.106], [4.812, 13.196, 11.663], [1.337, 1.608, 6.988], [12.686, 8.877, 6.041], [5.789, 10.607, 9.171], [13.791, 11.283, 9.1], [7.331, 10.751, 0.68], [2.476, 7.886, 13.042], [13.412, 7.04, 12.118], [12.014, 4.274, 13.938], [4.038, 13.698, 3.597], [9.777, 10.508, 12.369], [11.289, 11.712, 13.257], [5.151, 0.85, 0.414], [10.165, 1.391, 0.737], [1.675, 4.373, 13.064], [10.316, 11.719, 7.094], [5.797, 0.214, 8.443], [5.827, 7.754, 1.203], [9.677, 2.436, 11.661], [2.414, 8.887, 9.597], [12.832, 7.304, 2.529], [7.695, 1.26, 3.196], [13.152, 9.934, 10.576], [2.205, 2.079, 1.384], [7.397, 8.989, 1.733], [4.031, 9.837, 6.303], [11.509, 13.316, 12.042], [2.195, 10.653, 5.879], [13.48, 11.92, 2.178], [11.447, 9.183, 9.869], [1.186, 5.213, 0.764], [12.859, 6.42, 8.519], [13.871, 2.906, 6.686], [9.55, 7.9, 7.576], [7.563, 4.753, 7.104], [1.81, 6.839, 6.629], [5.091, 6.788, 4.25], [8.488, 7.873, 5.809], [6.528, 10.225, 11.032], [3.469, 11.591, 0.711], [4.378, 7.89, 2.642], [0.003, 13.128, 0.638], [2.108, 13.068, 3.543], [10.601, 3.488, 8.198], [7.427, 2.808, 6.503], [1.698, 11.41, 11.905], [5.04, 6.969, 8.087], [5.184, 5.897, 12.027], [8.493, 12.591, 7.414], [7.61, 12.738, 5.576], [4.991, 9.54, 12.163], [13.93, 8.604, 1.369], [8.193, 13.596, 10.511], [11.088, 5.573, 5.363], [5.471, 4.394, 10.651], [7.001, 12.3, 1.976], [8.227, 4.773, 3.62]]}}, "structure_relaxed_by_dft": {"cubic_cell_side_angstrom": 14.126, "positions_angstrom": {"Ge": [[0.49, 7.996, 5.237], [0.945, 0.299, 2.123], [1.813, 11.012, 9.704], [11.576, 6.159, 12.857], [12.495, 2.376, 8.463], [7.007, 3.069, 4.384], [0.647, 7.158, 13.929], [3.897, 11.408, 12.588], [11.533, 13.56, 6.83], [11.704, 4.871, 9.632], [8.962, 14.061, 4.535], [9.845, 0.584, 12.889], [4.912, 13.073, 1.577], [4.089, 5.144, 8.96], [11.635, 7.19, 6.927], [12.396, 13.412, 3.555], [3.236, 8.232, 7.642], [8.955, 5.661, 5.581], [4.812, 12.635, 9.494], [10.018, 3.351, 13.746], [2.967, 5.868, 12.043]], "S": [[4.398, 5.214, 4.604], [13.21, 3.366, 10.348], [3.867, 3.51, 7.442], [2.788, 12.645, 8.558], [2.157, 5.526, 9.983], [10.276, 5.779, 11.073], [3.152, 1.058, 13.875], [10.05, 10.669, 10.439], [12.232, 0.201, 8.812], [8.386, 4.825, 0.162], [1.497, 9.713, 4.21], [5.01, 3.594, 3.473], [0.053, 6.41, 3.695], [9.496, 6.174, 1.229], [10.289, 1.071, 5.915], [13.225, 12.866, 5.568], [10.223, 7.544, 14.015], [7.943, 13.57, 12.581], [2.554, 2.197, 8.399], [6.99, 1.05, 9.914], [13.251, 1.275, 3.048], [10.263, 12.923, 3.105], [4.869, 13.187, 11.655], [1.268, 1.561, 6.975], [12.771, 8.92, 6.083], [5.776, 10.623, 9.11], [13.797, 11.35, 9.212], [7.341, 10.885, 0.573], [2.554, 7.844, 12.997], [13.472, 7.022, 12.109], [12.01, 4.312, 14.009], [4.008, 13.794, 3.534], [9.734, 10.548, 12.404], [11.205, 11.77, 13.377], [5.092, 0.833, 0.335], [10.11, 1.455, 0.802], [1.677, 4.331, 13.073], [10.369, 11.676, 7.175], [5.859, 0.203, 8.436], [5.715, 7.928, 1.122], [9.67, 2.477, 11.718], [2.335, 8.858, 9.585], [12.898, 7.444, 2.471], [7.532, 1.181, 3.303], [13.177, 9.948, 10.642], [2.114, 1.994, 1.254], [7.424, 9.031, 1.439], [3.996, 9.87, 6.331], [11.512, 13.365, 12.18], [2.152, 10.677, 5.907], [13.452, 11.883, 2.261], [11.466, 9.203, 9.935], [1.218, 5.207, 0.746], [12.909, 6.466, 8.6], [13.81, 2.858, 6.703], [9.608, 7.942, 7.613], [7.623, 4.77, 7.184], [1.847, 6.828, 6.565], [5.423, 6.942, 4.26], [8.533, 7.853, 5.851], [6.588, 10.294, 10.958], [3.564, 11.543, 0.692], [4.538, 8.091, 2.792], [14.117, 13.0, 0.668], [2.105, 13.065, 3.537], [10.594, 3.529, 8.238], [7.387, 2.832, 6.582], [1.762, 11.357, 11.933], [5.032, 6.975, 8.095], [5.209, 5.785, 11.957], [8.517, 12.518, 7.448], [7.657, 12.548, 5.594], [5.077, 9.534, 12.085], [14.077, 8.662, 1.302], [8.26, 13.643, 10.56], [11.19, 5.6, 5.427], [5.452, 4.31, 10.545], [7.003, 12.316, 2.01], [8.399, 4.673, 3.689]]}}, "run_times": ["melt and quench on a learned NEP in LAMMPS, and an anneal on PET-MAD-S 1.6, 6 runs (100 atoms): 1,115 to 1,192 s each on 4 vCPUs (AMD EPYC).", "r²SCAN+rVV10 relaxation in VASP, 6 runs (100 atoms): 334 to 963 s each on 16 vCPUs (AMD EPYC, Intel Xeon).", "r²SCAN response to a field in VASP, 4 runs (100 atoms): 1,026 to 2,479 s each on 16 vCPUs (AMD EPYC, Intel Xeon).", "r²SCAN+rVV10 force constants in VASP, 4 runs (100 atoms): 378 to 603 s each on 16 vCPUs (AMD EPYC, Intel Xeon).", "r²SCAN+rVV10 elastic constants in VASP, with no result: 772 s on 16 vCPUs (Intel Xeon).", "HSE06 levels in VASP, 4 runs (100 atoms): 124 to 164 s each on 16 vCPUs (AMD EPYC, Intel Xeon).", "r²SCAN optical spectrum in VASP, 4 runs (100 atoms): 409 to 645 s each on 16 vCPUs (AMD EPYC, Intel Xeon).", "r²SCAN+rVV10 elastic constants in VASP, 5 runs (100 atoms): 797 to 1,069 s each on 16 vCPUs (AMD EPYC, Intel Xeon)."]}